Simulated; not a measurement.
{"material": "amorphous SiO₂/largely crystalline HfO₂ with an oxide layer of 75% Sn and 25% Ge", "family": "dipole layers between amorphous silica and largely crystalline hafnia", "design": {"dopant": "Sn", "codopant": "Ge", "share": 25}, "added_cations_1e14_per_cm2": {"Ge": 1.81, "Sn": 5.44}, "method": "Learned potentials made this structure. NEP89 quenched the two films, and PET-MAD relaxed them, and then, with every mass set to 25 u, melted the middle of the stack at 5000 K, held it at 3200 K for 4.5 ps, cooled it to 1400 K in 9 ps and then to 100 K, and relaxed it. r²SCAN at 500 eV (PAW, Γ point, dipole correction) then relaxed it for up to 12 steps, towards 0.12 eV/Å. Atoms tagged 0 stayed where the potentials put them, and those tagged 2 moved as one body. The undoped stacks' and crystalline oxides' values were calculated beforehand in the DFT code, with the same PAW files. A threshold shift is the vacuum step of a blank, which is the same stack with a layer of HfO₂, less this stack's.", "check_against_measurements": "This method missed its check: for six elements, differences between mean shifts were 0.32 V off, where 0.25 was allowed and predicting no change gives 0.44. That supports a large change's direction, and not its size. The other quantities are unchecked. No measured shift was compared for Ge. No measured shift was compared for Sn.", "limits": "There is no silicon channel, gate metal or fixed charge, and the layer was put at the interface by hand. The potentials have no explicit long-range electrostatics. PET-MAD's energies favour large dipoles more than r²SCAN's do, so it probably exaggerates differences between layers. The slab's free faces can set its gap. The melt's height is fixed by an assumed volume for each oxide, which the added thickness mostly repeats.", "note": "This is one small glass. Its step scatters from glass to glass by 0.6 to 1.2 V, depending on the layer, so only the mean of many is a prediction. A state's shares are as the DFT code divides it among the atoms, and another division would give other shares.", "zero_of_the_shifts": "The blank only adds HfO₂ to HfO₂, which should shift nothing, yet its vacuum step lies 0.26 ± 0.05 V from that of the stack with no layer, for an unknown cause. So the zero of these shifts is unsure by about that much, and those from the blank were mostly more negative than the measured ones.", "threshold_shift_of_all_cells_V": {"mean": 0.03, "standard_error": 0.074, "cells": 123, "mean_from_the_stack_with_no_layer": 0.295}, "r2SCAN": {"vacuum_step_hafnia_less_silica_eV": -3.586, "slab_gap_eV": 2.499, "highest_filled_state_shares": {"O": 0.96, "Si": 0.03, "Hf": 0.0, "Ge": 0.0, "Sn": 0.01}, "lowest_empty_state_shares": {"O": 0.56, "Si": 0.01, "Hf": 0.17, "Ge": 0.17, "Sn": 0.09}, "threshold_shift_V": 2.635, "largest_force_left_eV_per_angstrom": 0.084, "dopants": {"Ge": {"effective_coordination_number": 3.91, "oxygen_bond_angstrom": 1.756, "share_of_its_oxygens_on_Si": 0.0, "share_of_its_oxygens_on_Hf": 0.88}, "Sn": {"effective_coordination_number": 4.37, "oxygen_bond_angstrom": 1.977, "share_of_its_oxygens_on_Si": 0.64, "share_of_its_oxygens_on_Hf": 0.18}}, "Si_O_Si_bridges": 39, "oxygens_on_one_Si": 18, "O_O_bonds": 0}, "structure_from_the_learned_potentials": {"cell_angstrom": [10.5, 10.5, 29.0], "elements": "O O O O Si O O Si O O O Si O O Si O O Si O O O O O O O O O O Si O Si O Si O O Si O Si O O O O Si O Si O O Si O O Si Si Si O O Si O O O O O Si Si O Si Si O Si Si Si O O O O O O O O O O Hf Hf Hf Hf Hf O Hf O O Hf Hf O O O O O O O O Hf O O O Hf Hf O Hf O O Hf Hf O Hf O O Hf O O O O O O Hf O O Hf Hf Hf O O Hf Hf Hf O Hf O O O O O O O O O O Ge O O Sn O O O O O O Sn O Sn Sn O Sn O Sn O Ge O O O", "tags": "010000101011000010001100101101100111011101101010101010001111111000110110212121212221211122121222221122121221111222212111122112112111222211111221111111111111111111111111", "positions_angstrom": [[1.927, 1.31, 7.513], [7.956, 4.99, 18.416], [3.949, 4.829, 5.742], [0.362, 1.265, 5.392], [1.901, 1.433, 5.88], [4.692, 8.739, 5.258], [6.764, 6.687, 12.101], [2.369, 4.428, 5.872], [1.108, 2.41, 12.574], [0.579, 6.617, 7.316], [8.947, 5.772, 11.133], [7.45, 6.317, 10.701], [9.398, 4.539, 7.093], [5.057, 4.369, 7.942], [8.849, 8.543, 5.938], [2.846, 0.21, 5.366], [0.75, 9.597, 11.757], [0.757, 1.27, 8.629], [10.086, 7.746, 5.216], [2.122, 8.178, 5.737], [9.0, 8.549, 12.242], [1.96, 0.949, 15.105], [7.41, 8.107, 5.305], [7.438, 3.297, 8.318], [5.589, 2.923, 10.163], [5.612, 6.641, 6.551], [4.829, 7.856, 9.342], [2.635, 8.601, 10.368], [5.364, 5.053, 6.512], [0.977, 6.416, 11.693], [5.812, 2.735, 11.772], [6.166, 9.104, 7.376], [8.04, 3.655, 6.841], [2.763, 3.567, 10.86], [0.246, 5.045, 9.428], [8.938, 8.351, 9.127], [9.86, 1.13, 7.825], [1.283, 9.913, 15.444], [5.191, 1.237, 11.974], [0.746, 2.31, 9.852], [2.357, 2.89, 5.318], [9.266, 0.702, 12.316], [5.594, 8.829, 14.937], [6.804, 4.389, 6.031], [1.813, 2.288, 11.123], [1.598, 4.3, 7.327], [4.748, 9.036, 11.723], [5.981, 8.136, 6.068], [8.931, 9.804, 9.865], [1.528, 5.65, 5.117], [5.515, 10.358, 11.179], [9.491, 1.085, 6.238], [6.154, 3.944, 9.079], [8.904, 10.156, 5.786], [3.611, 9.394, 7.564], [0.962, 7.053, 5.798], [7.397, 2.901, 12.116], [1.005, 10.274, 9.219], [10.244, 7.578, 9.692], [2.563, 0.828, 10.974], [6.595, 5.25, 9.89], [8.638, 9.968, 11.478], [4.041, 7.919, 10.774], [8.875, 8.168, 7.512], [4.966, 9.235, 8.455], [0.256, 5.11, 7.831], [3.889, 6.51, 11.501], [10.398, 6.194, 10.512], [3.306, 9.262, 5.964], [1.77, 9.937, 10.589], [5.247, 10.415, 9.545], [8.444, 2.309, 6.018], [2.532, 6.575, 23.821], [1.923, 2.913, 19.442], [2.528, 1.326, 23.824], [4.23, 0.25, 18.152], [6.03, 9.015, 23.88], [4.217, 2.98, 18.438], [4.277, 1.365, 21.869], [7.004, 2.312, 17.777], [9.531, 5.204, 22.349], [4.28, 2.618, 23.454], [0.782, 7.867, 23.451], [3.967, 0.382, 15.867], [7.779, 7.868, 23.451], [2.581, 0.33, 20.214], [0.822, 6.809, 19.719], [9.329, 7.875, 19.399], [7.78, 1.368, 21.869], [0.781, 2.617, 23.452], [0.71, 1.486, 19.834], [2.531, 9.016, 23.883], [0.833, 0.203, 18.352], [0.782, 4.089, 22.063], [0.776, 1.366, 21.868], [2.531, 3.767, 23.881], [9.529, 6.572, 23.822], [7.778, 6.617, 21.867], [0.534, 5.174, 18.257], [2.548, 9.374, 18.603], [6.029, 6.574, 23.821], [9.531, 3.763, 23.875], [7.617, 5.706, 14.796], [2.533, 10.454, 22.354], [9.811, 9.443, 18.036], [6.03, 1.325, 23.824], [6.03, 5.204, 22.35], [6.147, 2.656, 20.098], [9.569, 5.465, 20.289], [7.673, 6.773, 19.674], [4.362, 1.504, 19.756], [7.78, 9.341, 22.064], [6.03, 10.454, 22.354], [9.531, 9.012, 23.875], [6.031, 3.766, 23.878], [7.716, 1.321, 19.57], [4.278, 6.615, 21.864], [0.942, 8.107, 18.162], [6.094, 7.981, 20.009], [2.493, 5.507, 20.063], [5.993, 5.435, 20.188], [4.28, 4.088, 22.064], [4.28, 7.866, 23.451], [5.997, 0.16, 20.061], [5.699, 9.674, 16.386], [7.781, 2.618, 23.452], [5.951, 9.27, 18.364], [5.921, 4.065, 18.643], [4.28, 9.339, 22.065], [4.195, 8.197, 18.292], [2.567, 4.216, 18.087], [4.231, 6.802, 19.752], [9.532, 10.454, 22.352], [0.784, 9.34, 22.065], [2.531, 5.203, 22.351], [7.78, 4.09, 22.062], [7.87, 10.193, 18.247], [9.505, 2.702, 19.247], [6.074, 4.307, 16.548], [2.489, 8.005, 20.14], [5.031, 3.832, 12.658], [9.531, 1.322, 23.824], [0.779, 6.615, 21.867], [7.462, 1.875, 14.886], [7.641, 7.559, 9.686], [9.562, 4.406, 18.849], [7.051, 10.117, 11.538], [4.325, 5.47, 18.179], [8.06, 7.166, 13.512], [7.082, 8.659, 14.403], [9.915, 6.968, 14.124], [6.925, 7.371, 17.718], [9.463, 0.292, 20.195], [4.512, 9.845, 14.299], [9.973, 3.006, 14.67], [6.363, 6.245, 16.122], [4.974, 7.35, 15.299], [0.482, 8.017, 12.873], [8.724, 2.234, 13.384], [2.484, 9.567, 16.549], [3.368, 4.803, 12.244], [2.423, 4.612, 13.93], [1.443, 2.979, 14.511], [1.983, 3.475, 16.425], [6.49, 2.599, 16.063], [4.861, 2.095, 15.783], [1.552, 8.914, 14.249], [10.306, 9.791, 16.127]]}, "structure_after_r2SCAN": {"cell_angstrom": [10.5, 10.5, 29.0], "elements": "O O O O Si O O Si O O O Si O O Si O O Si O O O O O O O O O O Si O Si O Si O O Si O Si O O O O Si O Si O O Si O O Si Si Si O O Si O O O O O Si Si O Si Si O Si Si Si O O O O O O O O O O Hf Hf Hf Hf Hf O Hf O O Hf Hf O O O O O O O O Hf O O O Hf Hf O Hf O O Hf Hf O Hf O O Hf O O O O O O Hf O O Hf Hf Hf O O Hf Hf Hf O Hf O O O O O O O O O O Ge O O Sn O O O O O O Sn O Sn Sn O Sn O Sn O Ge O O O", "tags": "010000101011000010001100101101100111011101101010101010001111111000110110212121212221211122121222221122121221111222212111122112112111222211111221111111111111111111111111", "positions_angstrom": [[1.927, 1.31, 7.513], [7.309, 4.918, 18.347], [3.949, 4.829, 5.742], [0.362, 1.265, 5.392], [1.901, 1.433, 5.88], [4.692, 8.739, 5.258], [6.637, 6.654, 12.071], [2.369, 4.428, 5.872], [0.907, 2.452, 12.559], [0.579, 6.617, 7.316], [8.866, 5.748, 11.118], [7.378, 6.303, 10.688], [9.398, 4.539, 7.093], [5.057, 4.369, 7.942], [8.849, 8.543, 5.938], [2.846, 0.21, 5.366], [0.519, 9.516, 11.705], [0.757, 1.27, 8.629], [10.086, 7.746, 5.216], [2.122, 8.178, 5.737], [8.749, 8.586, 12.323], [1.42, 0.93, 15.101], [7.41, 8.107, 5.305], [7.438, 3.297, 8.318], [5.481, 2.919, 10.125], [5.612, 6.641, 6.551], [4.771, 7.876, 9.373], [2.552, 8.604, 10.461], [5.364, 5.053, 6.512], [0.873, 6.351, 11.729], [5.6, 2.772, 11.74], [6.166, 9.104, 7.376], [8.04, 3.655, 6.841], [2.653, 3.546, 10.907], [0.227, 5.026, 9.43], [8.881, 8.346, 9.128], [9.86, 1.13, 7.825], [0.7, 9.919, 15.413], [5.013, 1.263, 11.968], [0.685, 2.304, 9.85], [2.357, 2.89, 5.318], [9.151, 0.703, 12.408], [5.076, 8.729, 14.871], [6.804, 4.389, 6.031], [1.686, 2.276, 11.153], [1.598, 4.3, 7.327], [4.718, 9.048, 11.734], [5.981, 8.136, 6.068], [8.858, 9.79, 9.894], [1.528, 5.65, 5.117], [5.416, 10.403, 11.17], [9.491, 1.085, 6.238], [6.135, 3.919, 9.064], [8.904, 10.156, 5.786], [3.611, 9.394, 7.564], [0.962, 7.053, 5.798], [7.185, 2.953, 12.103], [0.979, 10.272, 9.227], [10.169, 7.557, 9.732], [2.394, 0.793, 11.116], [6.546, 5.222, 9.891], [8.532, 9.999, 11.491], [3.976, 7.933, 10.798], [8.875, 8.168, 7.512], [4.966, 9.235, 8.455], [0.256, 5.11, 7.831], [3.796, 6.53, 11.552], [10.32, 6.145, 10.504], [3.306, 9.262, 5.964], [1.641, 9.909, 10.636], [5.185, 10.435, 9.539], [8.444, 2.309, 6.018], [1.834, 6.488, 23.763], [1.522, 2.677, 19.468], [1.83, 1.239, 23.766], [3.58, 0.18, 18.111], [5.332, 8.928, 23.822], [3.63, 2.88, 18.252], [3.579, 1.278, 21.812], [6.438, 2.26, 17.738], [8.833, 5.117, 22.292], [3.582, 2.532, 23.396], [0.083, 7.78, 23.394], [3.396, 0.287, 15.771], [7.081, 7.781, 23.393], [1.885, 0.181, 20.18], [0.133, 6.728, 19.657], [8.67, 7.796, 19.37], [7.081, 1.281, 21.811], [0.082, 2.53, 23.394], [0.053, 1.413, 19.781], [1.833, 8.929, 23.825], [0.15, 0.138, 18.31], [0.084, 4.002, 22.006], [0.078, 1.28, 21.81], [1.833, 3.68, 23.823], [8.831, 6.485, 23.764], [7.079, 6.531, 21.809], [-0.089, 5.05, 18.25], [1.879, 9.288, 18.554], [5.33, 6.488, 23.764], [8.832, 3.676, 23.817], [7.332, 5.77, 14.912], [1.835, 10.367, 22.297], [9.151, 9.375, 17.947], [5.332, 1.239, 23.766], [5.332, 5.117, 22.293], [5.44, 2.58, 20.017], [8.879, 5.378, 20.238], [7.003, 6.7, 19.615], [3.605, 1.479, 19.666], [7.082, 9.254, 22.006], [5.332, 10.368, 22.296], [8.833, 8.925, 23.817], [5.333, 3.679, 23.82], [7.017, 1.227, 19.519], [3.58, 6.529, 21.807], [0.255, 8.044, 18.113], [5.418, 7.898, 19.977], [1.821, 5.392, 20.037], [5.329, 5.343, 20.132], [3.582, 4.002, 22.006], [3.582, 7.779, 23.394], [5.306, 0.09, 20.025], [5.073, 9.528, 16.353], [7.083, 2.532, 23.394], [5.272, 9.196, 18.332], [5.286, 3.982, 18.552], [3.582, 9.252, 22.007], [3.522, 8.116, 18.269], [1.983, 4.118, 18.091], [3.569, 6.714, 19.702], [8.834, 10.367, 22.294], [0.086, 9.253, 22.007], [1.833, 5.117, 22.294], [7.082, 4.004, 22.005], [7.199, 10.098, 18.225], [8.899, 2.642, 19.219], [5.492, 4.235, 16.444], [1.798, 7.881, 20.077], [4.833, 3.864, 12.649], [8.832, 1.235, 23.766], [0.081, 6.528, 21.809], [7.155, 1.892, 14.938], [7.578, 7.554, 9.682], [8.901, 4.335, 18.786], [6.96, 10.265, 11.529], [3.663, 5.38, 18.148], [7.766, 7.202, 13.564], [6.608, 8.598, 14.436], [9.622, 6.855, 14.06], [6.263, 7.274, 17.696], [8.798, 0.232, 20.156], [3.977, 9.728, 14.235], [9.632, 3.09, 14.587], [5.868, 6.164, 16.031], [4.474, 7.226, 15.175], [0.192, 7.938, 12.817], [8.403, 2.206, 13.386], [1.866, 9.534, 16.54], [3.162, 4.845, 12.258], [2.243, 4.597, 13.968], [1.09, 3.046, 14.449], [1.468, 3.449, 16.4], [6.0, 2.531, 15.99], [4.421, 1.924, 15.67], [1.058, 8.904, 14.268], [9.706, 9.781, 16.068]]}, "run_times": ["melt and quench of 2 cells with the learned potential PET-MAD, 64 runs (168 atoms): 3,478 to 8,667 s each on 4 vCPUs (AMD EPYC).", "r²SCAN relaxation, 128 runs (168 atoms): 98 to 833 s each on 16 vCPUs (AMD EPYC, Intel Xeon).", "HSE06 single point, 4 runs (168 atoms): 520 to 907 s each on 16 vCPUs (AMD EPYC, Intel Xeon)."]}